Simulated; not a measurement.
{"material": "amorphous SiO₂/largely crystalline HfO₂ with an oxide layer of 50% Lu and 50% Sr", "family": "dipole layers between amorphous silica and largely crystalline hafnia", "design": {"dopant": "Sr", "codopant": "Lu", "share": 50}, "added_cations_1e14_per_cm2": {"Lu": 3.63, "Sr": 3.63}, "method": "Learned potentials made this structure. NEP89 quenched the two films, and PET-MAD relaxed them, and then, with every mass set to 25 u, melted the middle of the stack at 5000 K, held it at 3200 K for 4.5 ps, cooled it to 1400 K in 9 ps and then to 100 K, and relaxed it. r²SCAN at 500 eV (PAW, Γ point, dipole correction) then relaxed it for up to 12 steps, towards 0.12 eV/Å. Atoms tagged 0 stayed where the potentials put them, and those tagged 2 moved as one body. The undoped stacks' and crystalline oxides' values were calculated beforehand in the DFT code, with the same PAW files. A threshold shift is the vacuum step of a blank, which is the same stack with a layer of HfO₂, less this stack's.", "check_against_measurements": "This method missed its check: for six elements, differences between mean shifts were 0.32 V off, where 0.25 was allowed and predicting no change gives 0.44. That supports a large change's direction, and not its size. The other quantities are unchecked. No measured shift was compared for Lu. Measured with Sr alone, in other stacks: the most negative of five caps of unknown dose (Kirsch et al., Applied Physics Letters, 2008), whose shifts were 0.25 to 0.6 V in size (Sivasubramani et al., VLSI Symposium 2007).", "limits": "There is no silicon channel, gate metal or fixed charge, and the layer was put at the interface by hand. The potentials have no explicit long-range electrostatics. PET-MAD's energies favour large dipoles more than r²SCAN's do, so it probably exaggerates differences between layers. The slab's free faces can set its gap. The melt's height is fixed by an assumed volume for each oxide, which the added thickness mostly repeats.", "note": "This is one small glass. Its step scatters from glass to glass by 0.6 to 1.2 V, depending on the layer, so only the mean of many is a prediction. A state's shares are as the DFT code divides it among the atoms, and another division would give other shares.", "zero_of_the_shifts": "The blank only adds HfO₂ to HfO₂, which should shift nothing, yet its vacuum step lies 0.26 ± 0.05 V from that of the stack with no layer, for an unknown cause. So the zero of these shifts is unsure by about that much, and those from the blank were mostly more negative than the measured ones.", "threshold_shift_of_all_cells_V": {"mean": -0.801, "standard_error": 0.08, "cells": 128, "mean_from_the_stack_with_no_layer": -0.537}, "r2SCAN": {"vacuum_step_hafnia_less_silica_eV": 0.632, "slab_gap_eV": 3.426, "highest_filled_state_shares": {"O": 0.94, "Si": 0.0, "Hf": 0.06, "Lu": 0.0, "Sr": 0.01}, "lowest_empty_state_shares": {"O": 0.71, "Si": 0.24, "Hf": 0.0, "Lu": 0.01, "Sr": 0.04}, "threshold_shift_V": -2.462, "largest_force_left_eV_per_angstrom": 0.108, "dopants": {"Lu": {"effective_coordination_number": 5.15, "oxygen_bond_angstrom": 2.196, "share_of_its_oxygens_on_Si": 0.42, "share_of_its_oxygens_on_Hf": 0.68}, "Sr": {"effective_coordination_number": 4.41, "oxygen_bond_angstrom": 2.517, "share_of_its_oxygens_on_Si": 0.52, "share_of_its_oxygens_on_Hf": 0.52}}, "Si_O_Si_bridges": 42, "oxygens_on_one_Si": 12, "O_O_bonds": 0}, "structure_from_the_learned_potentials": {"cell_angstrom": [10.5, 10.5, 29.0], "elements": "O O Si O O Si O O O O Si Si O Si O O Si Si Si O Si O O O Si Si O O O O Si Si O O O O Si O O O O O Si O Si Si O Si O O O O Si O O O O O O O O Si O Si Si Si O O Si O O O O O Hf O O O O O O Hf Hf Hf Hf O Hf Hf O O O O O O O Hf O Hf O O O O O O Hf O Hf Hf O O Hf O Hf O O O O O Hf Hf Hf O O Hf O O O Hf O O O Hf Hf O O Hf O O O O Hf Hf O O O Lu O Sr O Sr O O O Lu O O Sr Lu Sr O Lu O", "tags": "100111001101111001110010100101000110100000010100001100010110011111110101211221212111122111112222212112211222112221221111111122221112212212112222111111111111111111", "positions_angstrom": [[9.427, 5.406, 11.498], [4.109, 6.675, 7.361], [1.584, 4.051, 7.885], [8.939, 10.451, 12.203], [6.878, 6.108, 11.063], [1.9, 3.04, 10.668], [2.352, 7.379, 5.608], [8.678, 5.124, 7.502], [2.382, 1.736, 9.762], [8.796, 3.649, 9.592], [1.629, 8.667, 6.329], [8.11, 6.428, 12.025], [0.824, 4.312, 17.709], [1.883, 8.74, 9.588], [6.458, 9.561, 11.667], [1.655, 8.47, 7.955], [7.398, 9.168, 8.418], [10.055, 8.48, 15.934], [5.447, 0.336, 11.712], [2.759, 3.142, 11.96], [3.836, 0.393, 6.186], [2.869, 3.189, 7.417], [3.549, 7.897, 12.571], [0.127, 3.354, 7.72], [2.992, 6.711, 11.609], [7.943, 5.652, 6.138], [7.91, 9.407, 5.318], [0.472, 9.087, 10.175], [6.96, 10.434, 7.498], [2.309, 7.272, 10.221], [5.672, 6.67, 7.781], [6.789, 10.482, 5.877], [5.194, 10.15, 5.636], [3.129, 9.712, 9.766], [0.392, 7.349, 15.166], [5.534, 3.272, 6.543], [8.069, 9.466, 11.391], [0.074, 8.82, 5.841], [6.182, 8.06, 8.477], [6.534, 6.389, 6.45], [7.602, 4.289, 5.265], [2.514, 9.981, 5.934], [3.943, 3.288, 6.187], [4.949, 0.873, 10.251], [9.007, 8.393, 6.044], [3.997, 9.089, 13.608], [3.984, 0.674, 7.792], [2.973, 6.073, 6.355], [8.116, 2.613, 7.168], [3.692, 1.853, 5.433], [0.261, 2.982, 11.253], [1.73, 4.24, 9.513], [9.042, 3.619, 8.016], [3.614, 4.779, 5.533], [7.008, 1.477, 5.232], [4.277, 5.817, 11.021], [8.846, 6.849, 5.491], [1.945, 5.87, 12.499], [8.062, 6.3, 13.585], [8.65, 8.45, 7.642], [5.913, 5.393, 8.749], [3.593, 0.704, 9.38], [8.07, 9.642, 9.757], [9.343, 3.764, 11.102], [6.589, 3.123, 12.217], [5.663, 5.254, 10.404], [8.622, 7.883, 11.522], [5.951, 3.718, 10.82], [7.038, 2.917, 6.002], [5.405, 8.617, 14.294], [1.665, 5.462, 7.107], [4.219, 10.404, 12.648], [0.495, 5.956, 23.761], [6.215, 1.58, 12.384], [2.742, 4.436, 19.618], [8.135, 7.697, 21.752], [5.415, 0.702, 21.948], [3.765, 0.792, 17.876], [8.18, 2.445, 23.707], [1.7, 9.394, 19.483], [0.49, 2.456, 23.766], [5.507, 3.328, 18.323], [2.875, 7.699, 19.632], [7.853, 1.646, 16.678], [6.69, 8.6, 15.752], [0.488, 9.458, 23.768], [6.888, 4.196, 23.334], [5.412, 10.098, 18.394], [9.257, 2.274, 20.161], [1.594, 6.109, 19.407], [6.998, 6.709, 16.415], [4.894, 5.466, 15.543], [8.136, 4.194, 21.749], [8.18, 9.442, 23.713], [5.415, 4.202, 21.944], [1.637, 7.707, 23.339], [0.165, 0.704, 21.95], [2.569, 1.034, 19.544], [2.885, 7.713, 21.752], [1.472, 2.862, 19.819], [10.07, 7.89, 17.519], [8.135, 0.693, 21.754], [5.415, 7.705, 21.946], [5.456, 8.317, 17.471], [0.061, 3.337, 16.023], [0.163, 7.706, 21.952], [4.3, 2.452, 22.233], [6.886, 7.697, 23.337], [9.352, 4.498, 14.95], [6.864, 9.521, 19.582], [1.635, 0.706, 23.342], [8.185, 5.941, 23.707], [9.551, 2.451, 22.236], [6.409, 3.094, 16.509], [5.739, 2.45, 23.761], [2.931, 9.458, 23.712], [4.161, 9.471, 19.963], [1.178, 0.954, 18.081], [4.986, 6.231, 17.279], [10.057, 3.866, 19.263], [0.064, 9.784, 18.38], [9.419, 5.576, 19.975], [6.248, 5.113, 18.516], [8.074, 0.599, 19.75], [2.886, 4.204, 21.748], [2.936, 5.957, 23.702], [2.933, 2.46, 23.71], [9.553, 5.95, 22.235], [1.406, 4.895, 15.268], [9.058, 3.166, 17.59], [4.094, 6.053, 20.113], [9.549, 9.453, 22.239], [6.884, 0.697, 23.339], [9.484, 9.589, 20.082], [5.742, 5.95, 23.758], [4.303, 5.953, 22.23], [6.528, 1.549, 18.746], [0.165, 4.201, 21.95], [4.106, 2.591, 19.945], [8.917, 0.397, 17.914], [1.64, 4.204, 23.337], [4.298, 9.454, 22.237], [5.738, 9.45, 23.765], [2.886, 0.711, 21.755], [1.477, 2.103, 15.2], [1.305, 6.26, 17.016], [6.101, 3.977, 13.465], [7.761, 7.161, 19.329], [6.526, 10.493, 16.546], [10.01, 7.128, 9.497], [0.472, 9.792, 16.214], [2.967, 9.576, 14.732], [8.635, 8.859, 15.33], [0.167, 5.794, 13.816], [8.255, 3.15, 12.106], [3.132, 7.2, 17.616], [10.446, 1.175, 13.298], [7.111, 4.938, 15.114], [3.46, 4.151, 13.993], [3.806, 4.354, 17.881], [2.283, 0.454, 16.171], [9.169, 1.836, 15.276]]}, "structure_after_r2SCAN": {"cell_angstrom": [10.5, 10.5, 29.0], "elements": "O O Si O O Si O O O O Si Si O Si O O Si Si Si O Si O O O Si Si O O O O Si Si O O O O Si O O O O O Si O Si Si O Si O O O O Si O O O O O O O O Si O Si Si Si O O Si O O O O O Hf O O O O O O Hf Hf Hf Hf O Hf Hf O O O O O O O Hf O Hf O O O O O O Hf O Hf Hf O O Hf O Hf O O O O O Hf Hf Hf O O Hf O O O Hf O O O Hf Hf O O Hf O O O O Hf Hf O O O Lu O Sr O Sr O O O Lu O O Sr Lu Sr O Lu O", "tags": "100111001101111001110010100101000110100000010100001100010110011111110101211221212111122111112222212112211222112221221111111122221112212212112222111111111111111111", "positions_angstrom": [[9.398, 5.312, 11.453], [4.109, 6.675, 7.361], [1.584, 4.051, 7.885], [8.955, 10.302, 12.228], [6.812, 5.996, 11.115], [1.899, 3.019, 10.654], [2.352, 7.379, 5.608], [8.678, 5.124, 7.502], [2.358, 1.721, 9.718], [8.798, 3.61, 9.576], [1.629, 8.667, 6.329], [8.098, 6.357, 11.975], [1.024, 4.123, 17.461], [1.917, 8.7, 9.582], [6.466, 9.495, 11.55], [1.655, 8.47, 7.955], [7.398, 9.168, 8.418], [10.262, 8.344, 15.713], [5.447, 0.253, 11.646], [2.82, 3.091, 11.9], [3.836, 0.393, 6.186], [2.869, 3.189, 7.417], [3.586, 7.71, 12.462], [0.127, 3.354, 7.72], [2.992, 6.575, 11.475], [7.943, 5.652, 6.138], [7.91, 9.407, 5.318], [0.522, 8.982, 10.243], [6.96, 10.434, 7.498], [2.395, 7.213, 10.078], [5.672, 6.67, 7.781], [6.789, 10.482, 5.877], [5.194, 10.15, 5.636], [3.124, 9.711, 9.756], [0.582, 7.226, 14.919], [5.534, 3.272, 6.543], [8.084, 9.396, 11.334], [0.074, 8.82, 5.841], [6.182, 8.06, 8.477], [6.534, 6.389, 6.45], [7.602, 4.289, 5.265], [2.514, 9.981, 5.934], [3.943, 3.288, 6.187], [4.951, 0.859, 10.213], [9.007, 8.393, 6.044], [4.103, 8.888, 13.475], [3.984, 0.674, 7.792], [2.973, 6.073, 6.355], [8.116, 2.613, 7.168], [3.692, 1.853, 5.433], [0.282, 2.924, 11.221], [1.726, 4.237, 9.505], [9.042, 3.619, 8.016], [3.614, 4.779, 5.533], [7.008, 1.477, 5.232], [4.233, 5.636, 10.919], [8.846, 6.849, 5.491], [1.839, 5.774, 12.234], [8.132, 6.278, 13.538], [8.65, 8.45, 7.642], [5.913, 5.393, 8.749], [3.583, 0.7, 9.372], [8.111, 9.689, 9.719], [9.347, 3.662, 11.092], [6.589, 3.015, 12.128], [5.658, 5.138, 10.374], [8.581, 7.783, 11.358], [5.968, 3.589, 10.711], [7.038, 2.917, 6.002], [5.553, 8.441, 14.062], [1.665, 5.462, 7.107], [4.213, 10.231, 12.521], [0.771, 5.755, 23.498], [6.171, 1.488, 12.379], [2.983, 4.259, 19.385], [8.411, 7.496, 21.489], [5.69, 0.501, 21.684], [4.025, 0.669, 17.653], [8.455, 2.245, 23.444], [1.938, 9.229, 19.248], [0.765, 2.255, 23.503], [5.71, 3.086, 18.057], [3.084, 7.528, 19.4], [8.092, 1.431, 16.418], [6.863, 8.393, 15.517], [0.764, 9.258, 23.504], [7.163, 3.996, 23.071], [5.645, 9.906, 18.138], [9.52, 2.057, 19.894], [1.828, 5.913, 19.187], [7.21, 6.545, 16.322], [5.058, 5.354, 15.407], [8.411, 3.994, 21.486], [8.455, 9.241, 23.45], [5.69, 4.001, 21.681], [1.913, 7.506, 23.075], [0.44, 0.503, 21.687], [2.813, 0.874, 19.33], [3.161, 7.512, 21.488], [1.725, 2.672, 19.578], [10.326, 7.738, 17.285], [8.411, 0.493, 21.491], [5.69, 7.504, 21.683], [5.572, 8.169, 17.169], [0.238, 3.161, 15.777], [0.438, 7.506, 21.688], [4.575, 2.252, 21.97], [7.161, 7.496, 23.074], [9.442, 4.302, 14.753], [7.12, 9.308, 19.27], [1.911, 0.506, 23.078], [8.46, 5.74, 23.444], [9.826, 2.25, 21.972], [6.618, 2.875, 16.229], [6.014, 2.249, 23.498], [3.206, 9.257, 23.448], [4.415, 9.262, 19.7], [1.412, 0.785, 17.856], [5.176, 6.062, 17.154], [10.287, 3.661, 19.018], [0.302, 9.619, 18.152], [9.68, 5.384, 19.706], [6.475, 4.841, 18.287], [8.309, 0.404, 19.495], [3.162, 4.004, 21.485], [3.212, 5.756, 23.439], [3.209, 2.259, 23.447], [9.828, 5.75, 21.972], [1.504, 4.746, 15.032], [9.27, 2.955, 17.335], [4.357, 5.884, 19.807], [9.824, 9.253, 21.976], [7.16, 0.496, 23.075], [9.735, 9.407, 19.828], [6.018, 5.75, 23.495], [4.578, 5.753, 21.966], [6.779, 1.351, 18.485], [0.44, 4.001, 21.687], [4.361, 2.398, 19.708], [9.156, 0.211, 17.662], [1.916, 4.003, 23.073], [4.574, 9.253, 21.974], [6.013, 9.249, 23.502], [3.161, 0.51, 21.492], [1.759, 1.969, 14.992], [1.479, 6.097, 16.811], [6.139, 3.929, 13.34], [8.051, 6.963, 19.059], [6.755, 10.287, 16.282], [10.131, 6.985, 9.508], [0.66, 9.68, 15.931], [3.096, 9.354, 14.621], [8.82, 8.692, 15.144], [0.2, 5.652, 13.64], [8.238, 3.01, 12.023], [3.302, 7.02, 17.386], [10.784, 0.586, 13.317], [7.242, 4.775, 15.009], [3.573, 3.902, 14.007], [4.012, 4.136, 17.633], [2.532, 0.332, 16.017], [9.448, 1.603, 15.042]]}, "run_times": ["melt and quench of 2 cells with the learned potential PET-MAD, 64 runs (162 atoms): 1,963 to 6,374 s each on 4 vCPUs (AMD EPYC, Intel Xeon).", "r²SCAN relaxation, 128 runs (162 atoms): 132 to 959 s each on 16 vCPUs (AMD EPYC, Intel Xeon).", "HSE06 single point, 4 runs (162 atoms): 443 to 1,154 s each on 16 vCPUs (AMD EPYC, Intel Xeon)."]}